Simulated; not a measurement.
{"formula": "CuGa3As2Se2", "space_group": "P-4m2", "property": "point defect", "of": {"defect": "C on As's site"}, "method": {"name": "HSE06 supercell at one k-point, with the atoms held where r²SCAN left them after a search in PBEsol, and corrected for its size", "program": "VASP 6.6.1, with our DFT code for the band gap and the permittivities, and pydefect 0.10.1 for the correction", "known_error": "Only two deep acceptors' levels were checked, which were 0.06 and 0.13 eV deeper than measured."}, "notes": ["Only the nearest neighbours are listed, so longer bonds may be left out.", "A shallow level's depth isn't the hybrid's own, since the model takes its mass and permittivity from the study in r²SCAN.", "The remaining notes are on the crystal's structure and ground state.", "r²SCAN puts Cu's and Ag's filled d levels too high, so such a compound's gap is typically 0.6 to 1.1 eV too narrow, and can close."], "caution": "Some of these results are doubtful; see the notes after them.", "structure": {"cell": {"a": 3.976, "c": 11.282}, "sites": [["Cu", "1a", 0, 0, 0], ["Ga", "1d", 0, 0, 0.5], ["Ga", "2f", 0.5, 0.5, 0.2484], ["As", "2g", 0, 0.5, 0.3737], ["Se", "2g", 0, 0.5, 0.8801]], "relaxed_in": "r²SCAN", "starting_structure": "a calculated one, made by putting other elements into a structure from the Materials Project or the Crystallography Open Database and relaxing it with the learned potential PET-OMat"}, "values": {"host_band_gap_eV": 0.97, "stable_charges": [0, -1], "transition_levels": [{"charges": "0/-1", "above_valence_band_eV": 0.05, "below_conduction_band_eV": 0.92, "kind": "shallow acceptor"}]}, "ground_state": {"method": "r²SCAN", "program": "our DFT code", "energy_above_hull_meV_per_atom": 9, "magnetic_order": "none"}, "notes_on_the_results": {"notes": ["Charges from +1 to −1 were calculated, in a supercell of 64 atoms whose images lie 11.2 Å apart. There, at one mean-value k-point, away from Γ, VASP relaxed six defect structures with PBEsol, and then, with r²SCAN, the best at each charge that the defect held. A relaxation stops, often at its first step in the second functional, once it is predicted to gain under 4 meV more in the first or 8 meV in the second, and that gain is counted. One that runs out of steps may have up to 50 meV left. The size correction (after Kumagai and Oba) uses a static permittivity of 11.5 to 12.3 by axis, from our DFT code's perturbation theory with r²SCAN. That functional gives this crystal a direct gap of only 0.30 eV, so the permittivity is a rough one, from a coarse k-mesh that avoids the points of high symmetry.", "VASP then ran HSE06 on two of the defect's structures and on the perfect cell, with the atoms held. Those are the states that were stable in r²SCAN or might become so, and the hybrid hasn't tested any other charge. The valence-band top is the perfect cell's highest level, moved by r²SCAN's step from its k-point to the true top, and the gap of 1.0 eV is HSE06's by our DFT code.", "As the Fermi level rises through the gap, the defect's charge goes from 0 to −1. (0/−1) is shallow: no deeper state of its hole was found, and a hydrogen-like model with a calculated band mass of 0.53 free-electron masses binds it by roughly 0.05 eV. No positive state was found to be stable in the gap.", "Counting from the valence-band top, the study from r²SCAN's energies, in the same gap, has (0/−1) shallow, about 0.05 eV from the valence-band top by a hydrogen-like model.", "At a charge of −1, it has 4 Ga at 2.04 Å, where As had 4 Ga at 2.44 Å.", "In HSE06 some of the charge is in a band at a charge of 0, so that state is left out.", "These further numbers aren't settled. A state at a charge of 0 isn't counted, since some of the charge is in a band. If it is counted, then by HSE06's own states, at 0 and −1, (0/−1) lies 0.10 eV above the valence-band top. The energy of so spread a hole depends on the cell. At its one k-point, the perfect crystal's highest filled level lies 0.11 eV below the valence-band top, and the hole gains up to 0.09 eV by exchange with itself."]}, "run_times": {"this_property": ["Our DFT code, r²SCAN single point (8 atoms, 50 k-points): 9 s on 4 vCPUs (AMD EPYC).", "Our DFT code, HSE06 single point with band energies, 2 runs (8 atoms, 147 k-points): 71 s (bands at 2 k-points) and 2.4 min (bands at 5 k-points) on 16 vCPUs (AMD EPYC).", "Our DFT code, HSE06 single point (8 atoms, 147 k-points): 47 s on 16 vCPUs (AMD EPYC).", "Our DFT code, r²SCAN single point with band energies (8 atoms, 150 k-points, bands at 4 k-points): 14 s on 4 vCPUs (AMD EPYC).", "Our DFT code, r²SCAN DFPT permittivity and Born charges with their ground state (8 atoms, 50 k-points): 4.5 min on 4 vCPUs (AMD EPYC).", "Our DFT code, r²SCAN DFPT Γ-point phonons with their ground state (8 atoms, 50 k-points): 24 min on 4 vCPUs (AMD EPYC).", "pydefect, finite-size charge corrections, 6 runs: 2 s each on 4 vCPUs, summing to 12 s.", "Its runs, timed or not, include those on the perfect crystal, and the semilocal search for the defect's structures."]}}